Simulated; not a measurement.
{"material": "amorphous SiO₂/largely crystalline HfO₂ with an oxide layer of 75% V and 25% W", "family": "dipole layers between amorphous silica and largely crystalline hafnia", "design": {"dopant": "W", "codopant": "V", "share": 75}, "added_cations_1e14_per_cm2": {"V": 5.44, "W": 1.81}, "method": "Learned potentials made this structure. NEP89 quenched the two films, and PET-MAD relaxed them, and then, with every mass set to 25 u, melted the middle of the stack at 5000 K, held it at 3200 K for 4.5 ps, cooled it to 1400 K in 9 ps and then to 100 K, and relaxed it. r²SCAN at 500 eV (PAW, Γ point, dipole correction) then relaxed it for up to 12 steps, towards 0.12 eV/Å. Atoms tagged 0 stayed where the potentials put them, and those tagged 2 moved as one body. The undoped stacks' and crystalline oxides' values were calculated beforehand in the DFT code, with the same PAW files. A threshold shift is the vacuum step of a blank, which is the same stack with a layer of HfO₂, less this stack's.", "check_against_measurements": "This method missed its check: for six elements, differences between mean shifts were 0.32 V off, where 0.25 was allowed and predicting no change gives 0.44. That supports a large change's direction, and not its size. The other quantities are unchecked. No measured shift was compared for V. No measured shift was compared for W.", "limits": "There is no silicon channel, gate metal or fixed charge, and the layer was put at the interface by hand. The potentials have no explicit long-range electrostatics. PET-MAD's energies favour large dipoles more than r²SCAN's do, so it probably exaggerates differences between layers. The slab's free faces can set its gap. The melt's height is fixed by an assumed volume for each oxide, which the added thickness mostly repeats.", "note": "This is one small glass. Its step scatters from glass to glass by 0.6 to 1.2 V, depending on the layer, so only the mean of many is a prediction. A state's shares are as the DFT code divides it among the atoms, and another division would give other shares.", "zero_of_the_shifts": "The blank only adds HfO₂ to HfO₂, which should shift nothing, yet its vacuum step lies 0.26 ± 0.05 V from that of the stack with no layer, for an unknown cause. So the zero of these shifts is unsure by about that much, and those from the blank were mostly more negative than the measured ones. This layer's mean shift is negative from the blank and positive from the stack with no layer, so the calculation doesn't show which way it moves a threshold.", "threshold_shift_of_all_cells_V": {"mean": -0.19, "standard_error": 0.072, "cells": 119, "mean_from_the_stack_with_no_layer": 0.081}, "r2SCAN": {"vacuum_step_hafnia_less_silica_eV": -2.375, "slab_gap_eV": 1.402, "highest_filled_state_shares": {"Si": 0.05, "O": 0.95, "Hf": 0.0, "W": 0.0, "V": 0.0}, "lowest_empty_state_shares": {"Si": 0.0, "O": 0.28, "Hf": 0.04, "W": 0.0, "V": 0.68}, "threshold_shift_V": 1.127, "largest_force_left_eV_per_angstrom": 0.111, "dopants": {"V": {"effective_coordination_number": 3.61, "oxygen_bond_angstrom": 1.701, "share_of_its_oxygens_on_Si": 0.17, "share_of_its_oxygens_on_Hf": 0.54}, "W": {"effective_coordination_number": 4.57, "oxygen_bond_angstrom": 1.835, "share_of_its_oxygens_on_Si": 0.2, "share_of_its_oxygens_on_Hf": 0.3}}, "Si_O_Si_bridges": 45, "oxygens_on_one_Si": 7, "O_O_bonds": 0}, "structure_from_the_learned_potentials": {"cell_angstrom": [10.5, 10.5, 30.0], "elements": "Si O O O O O O Si O Si O O Si O Si Si O O O O O O O Si O Si Si Si O Si O O Si O Si O O O Si Si O O O O O O Si Si O O O O O O Si Si O O O O O Si Si O O O O Si O Si O Si Hf O O Hf O O Hf Hf Hf O O Hf O O Hf O O O O O O Hf Hf O O Hf O O O O O O O O Hf O O Hf O O Hf Hf O O Hf O O O O O O Hf O Hf O O O Hf O O O Hf Hf Hf Hf O O O O O Hf Hf O O O W O V V V O O V O O W O V O O O O O O O V O O O O O", "tags": "11101010101011101001100101010110001111101001011000011100110100110100000121111222111222112121221211121112111222122122121122212111121221212121222211111111111111111111111111111", "positions_angstrom": [[7.489, 0.53, 10.6], [2.733, 10.199, 11.141], [0.416, 4.338, 12.672], [4.388, 4.452, 6.114], [0.165, 6.858, 11.825], [7.135, 4.186, 6.047], [1.996, 2.196, 12.204], [8.097, 5.47, 6.422], [7.278, 4.052, 10.354], [2.338, 1.19, 5.858], [6.391, 1.532, 9.822], [5.652, 2.505, 7.491], [5.729, 6.308, 9.111], [5.151, 3.368, 11.979], [7.312, 5.129, 13.461], [0.326, 8.301, 8.483], [8.364, 8.24, 11.817], [5.387, 7.601, 8.092], [7.51, 8.94, 7.025], [5.962, 10.104, 16.204], [0.309, 9.371, 11.638], [2.685, 3.723, 7.826], [7.8, 0.941, 7.616], [10.127, 1.825, 9.787], [9.202, 10.196, 5.47], [0.45, 2.708, 12.54], [0.176, 9.542, 5.801], [9.952, 5.42, 11.946], [9.549, 5.746, 5.722], [3.086, 1.26, 11.28], [3.509, 6.748, 12.752], [5.148, 8.707, 5.83], [6.307, 1.23, 8.263], [0.181, 9.492, 7.415], [1.35, 9.801, 10.465], [9.035, 2.837, 8.949], [9.653, 8.124, 9.595], [4.685, 6.098, 10.38], [8.618, 4.323, 9.345], [5.132, 10.328, 6.086], [7.471, 3.582, 13.012], [1.743, 5.409, 5.886], [5.978, 4.854, 8.328], [9.982, 2.32, 11.358], [0.517, 6.892, 7.693], [3.311, 1.914, 9.796], [4.917, 6.617, 11.921], [0.481, 6.482, 6.119], [0.49, 7.967, 5.333], [2.345, 2.781, 5.401], [3.814, 0.568, 5.541], [7.041, 6.905, 9.914], [1.631, 8.601, 9.406], [8.934, 0.594, 9.996], [2.765, 4.144, 6.256], [6.256, 7.944, 6.761], [9.579, 5.056, 10.422], [5.679, 8.037, 11.864], [8.501, 5.274, 7.998], [4.243, 1.165, 12.386], [6.557, 0.323, 5.423], [7.849, 10.387, 6.354], [7.007, 8.177, 10.941], [0.764, 0.56, 9.7], [1.267, 0.123, 5.229], [0.895, 2.825, 9.263], [5.297, 0.058, 7.712], [2.272, 2.344, 8.572], [1.971, 1.234, 7.442], [5.749, 4.013, 6.937], [7.004, 6.656, 6.142], [9.868, 8.139, 11.227], [10.271, 2.238, 24.336], [2.35, 1.987, 14.971], [2.263, 4.146, 21.204], [8.682, 7.554, 19.301], [4.634, 1.56, 17.952], [3.873, 3.987, 24.763], [2.431, 7.486, 23.241], [5.022, 5.735, 24.329], [6.262, 1.56, 16.593], [10.207, 7.229, 20.592], [5.934, 3.78, 17.421], [10.27, 5.737, 24.344], [6.271, 5.736, 22.744], [6.313, 0.485, 24.71], [1.016, 2.469, 20.653], [9.672, 10.23, 15.238], [9.122, 7.489, 24.771], [2.626, 3.626, 17.186], [9.125, 0.494, 24.771], [1.933, 0.414, 21.006], [9.123, 3.986, 24.766], [5.02, 9.233, 24.334], [3.219, 0.431, 19.107], [1.021, 9.231, 22.759], [4.486, 5.438, 19.3], [6.207, 5.807, 20.527], [0.038, 2.47, 16.477], [1.064, 3.989, 24.709], [1.818, 6.235, 18.636], [4.718, 10.462, 20.286], [7.524, 5.941, 19.156], [3.549, 9.234, 22.947], [7.493, 7.509, 21.127], [1.346, 8.309, 16.962], [8.571, 0.485, 19.123], [8.8, 2.239, 22.947], [1.065, 0.488, 24.709], [7.686, 7.488, 23.237], [7.328, 3.952, 21.106], [3.873, 7.486, 24.762], [10.272, 9.237, 24.346], [0.982, 5.622, 20.619], [8.8, 9.24, 22.96], [3.545, 5.736, 22.946], [0.909, 9.078, 20.623], [1.028, 2.236, 22.754], [2.64, 2.337, 19.464], [7.375, 9.185, 19.063], [1.019, 5.74, 22.757], [3.552, 2.235, 22.952], [6.314, 3.992, 24.709], [4.118, 3.484, 18.556], [3.874, 0.484, 24.765], [6.18, 9.275, 20.682], [7.677, 1.823, 15.002], [9.823, 6.817, 17.624], [3.113, 4.442, 13.748], [7.688, 0.489, 23.243], [2.272, 7.421, 21.068], [8.798, 5.739, 22.956], [6.313, 7.482, 24.705], [3.504, 7.381, 19.294], [7.684, 3.989, 23.237], [3.891, 2.539, 13.739], [5.02, 2.236, 24.342], [5.175, 2.329, 15.141], [6.274, 2.242, 22.759], [9.877, 9.379, 19.356], [1.064, 7.488, 24.719], [6.274, 9.232, 22.752], [2.435, 3.985, 23.236], [2.437, 0.485, 23.238], [7.262, 5.168, 15.082], [4.21, 7.596, 15.103], [6.157, 6.613, 17.064], [3.273, 6.082, 14.513], [5.034, 7.568, 20.572], [1.78, 2.246, 16.536], [0.945, 6.809, 17.12], [6.693, 2.948, 11.595], [10.414, 4.1, 20.168], [10.005, 1.43, 19.985], [4.579, 9.036, 16.197], [3.397, 9.983, 15.798], [7.239, 1.266, 12.024], [9.362, 1.391, 15.392], [2.287, 9.101, 19.214], [6.05, 5.198, 16.36], [4.433, 5.185, 15.676], [8.363, 1.073, 17.221], [10.286, 2.068, 13.889], [8.665, 5.762, 12.9], [6.842, 9.604, 10.238], [7.056, 2.013, 19.184], [5.025, 3.019, 20.431], [6.545, 2.42, 20.741], [1.705, 6.212, 15.412], [5.912, 5.736, 12.899], [4.331, 8.541, 17.88], [1.961, 0.854, 17.424], [7.396, 0.546, 21.106]]}, "structure_after_r2SCAN": {"cell_angstrom": [10.5, 10.5, 30.0], "elements": "Si O O O O O O Si O Si O O Si O Si Si O O O O O O O Si O Si Si Si O Si O O Si O Si O O O Si Si O O O O O O Si Si O O O O O O Si Si O O O O O Si Si O O O O Si O Si O Si Hf O O Hf O O Hf Hf Hf O O Hf O O Hf O O O O O O Hf Hf O O Hf O O O O O O O O Hf O O Hf O O Hf Hf O O Hf O O O O O O Hf O Hf O O O Hf O O O Hf Hf Hf Hf O O O O O Hf Hf O O O W O V V V O O V O O W O V O O O O O O O V O O O O O", "tags": "11101010101011101001100101010110001111101001011000011100110100110100000121111222111222112121221211121112111222122122121122212111121221212121222211111111111111111111111111111", "positions_angstrom": [[7.562, 0.546, 10.598], [2.778, 10.225, 11.146], [0.859, 4.473, 12.39], [4.388, 4.452, 6.114], [0.359, 6.961, 11.672], [7.135, 4.186, 6.047], [2.33, 2.256, 12.202], [8.097, 5.47, 6.422], [7.446, 4.099, 10.369], [2.338, 1.19, 5.858], [6.469, 1.551, 9.823], [5.652, 2.505, 7.491], [5.772, 6.311, 9.095], [5.312, 3.395, 11.968], [7.646, 5.125, 13.337], [0.326, 8.301, 8.483], [8.436, 8.202, 11.825], [5.387, 7.601, 8.092], [7.51, 8.94, 7.025], [6.708, 10.021, 16.128], [0.327, 9.462, 11.615], [2.685, 3.723, 7.826], [7.8, 0.941, 7.616], [10.23, 1.848, 9.873], [9.202, 10.196, 5.47], [0.816, 2.85, 12.485], [0.176, 9.542, 5.801], [10.276, 5.471, 11.729], [9.549, 5.746, 5.722], [3.283, 1.25, 11.217], [3.787, 6.589, 12.864], [5.148, 8.707, 5.83], [6.307, 1.23, 8.263], [0.181, 9.492, 7.415], [1.401, 9.839, 10.45], [9.156, 2.829, 8.98], [9.641, 8.183, 9.581], [4.794, 6.056, 10.405], [8.749, 4.332, 9.309], [5.132, 10.328, 6.086], [7.641, 3.548, 13.004], [1.743, 5.409, 5.886], [5.978, 4.854, 8.328], [10.211, 2.289, 11.49], [0.517, 6.892, 7.693], [3.404, 1.879, 9.716], [5.12, 6.569, 11.919], [0.481, 6.482, 6.119], [0.49, 7.967, 5.333], [2.345, 2.781, 5.401], [3.814, 0.568, 5.541], [7.108, 6.919, 9.86], [1.634, 8.612, 9.407], [9.024, 0.648, 10.069], [2.765, 4.144, 6.256], [6.256, 7.944, 6.761], [9.819, 5.089, 10.244], [5.78, 8.033, 11.829], [8.501, 5.274, 7.998], [4.51, 1.075, 12.244], [6.557, 0.323, 5.423], [7.849, 10.387, 6.354], [7.103, 8.176, 10.902], [0.83, 0.583, 9.653], [1.267, 0.123, 5.229], [0.992, 2.871, 9.381], [5.297, 0.058, 7.712], [2.272, 2.344, 8.572], [1.971, 1.234, 7.442], [5.749, 4.013, 6.937], [7.004, 6.656, 6.142], [9.932, 8.2, 11.2], [11.231, 2.373, 24.449], [2.907, 1.822, 15.045], [3.215, 4.275, 21.308], [9.633, 7.701, 19.454], [5.521, 1.584, 18.018], [4.833, 4.122, 24.876], [3.39, 7.621, 23.354], [5.981, 5.87, 24.442], [6.916, 1.493, 16.448], [11.167, 7.369, 20.734], [6.758, 3.732, 17.332], [11.229, 5.872, 24.458], [7.231, 5.871, 22.857], [7.273, 0.62, 24.823], [1.94, 2.594, 20.76], [10.404, 10.484, 15.066], [10.081, 7.624, 24.884], [3.486, 3.555, 17.202], [10.084, 0.629, 24.884], [2.878, 0.535, 21.114], [10.082, 4.121, 24.879], [5.98, 9.368, 24.448], [4.117, 0.565, 19.229], [1.98, 9.366, 22.872], [5.453, 5.454, 19.406], [7.17, 5.925, 20.627], [0.788, 2.485, 16.653], [2.024, 4.124, 24.822], [2.722, 6.268, 18.782], [5.671, 10.519, 20.303], [8.494, 6.066, 19.296], [4.508, 9.369, 23.06], [8.449, 7.653, 21.253], [2.157, 8.381, 17.165], [9.52, 0.625, 19.144], [9.76, 2.374, 23.06], [2.025, 0.623, 24.822], [8.646, 7.623, 23.351], [8.212, 4.115, 21.247], [4.833, 7.621, 24.875], [11.232, 9.372, 24.46], [1.906, 5.73, 20.762], [9.759, 9.375, 23.073], [4.505, 5.871, 23.059], [1.901, 9.172, 20.722], [1.987, 2.372, 22.867], [3.559, 2.484, 19.556], [8.328, 9.312, 19.166], [1.979, 5.876, 22.871], [4.512, 2.37, 23.066], [7.274, 4.128, 24.823], [5.03, 3.554, 18.566], [4.833, 0.619, 24.879], [7.137, 9.391, 20.783], [8.362, 2.067, 15.1], [10.676, 6.868, 17.805], [3.763, 4.335, 14.09], [8.647, 0.624, 23.356], [3.234, 7.518, 21.19], [9.758, 5.874, 23.07], [7.273, 7.617, 24.818], [4.446, 7.396, 19.361], [8.644, 4.124, 23.351], [4.342, 2.379, 13.711], [5.98, 2.371, 24.455], [5.711, 2.087, 15.033], [7.234, 2.377, 22.872], [10.839, 9.515, 19.502], [2.023, 7.623, 24.832], [7.234, 9.367, 22.866], [3.395, 4.12, 23.35], [3.396, 0.62, 23.352], [7.783, 5.284, 14.939], [4.926, 7.627, 14.943], [7.185, 6.57, 17.18], [3.922, 6.037, 14.664], [6.004, 7.683, 20.581], [2.53, 2.216, 16.641], [1.787, 6.87, 17.304], [6.851, 2.962, 11.57], [11.281, 4.218, 20.456], [11.038, 1.586, 19.856], [5.318, 8.954, 16.135], [4.1, 9.931, 15.952], [7.329, 1.282, 12.027], [10.06, 1.594, 15.468], [3.313, 9.182, 19.33], [6.828, 5.249, 16.393], [5.122, 5.37, 15.957], [9.104, 1.04, 17.232], [10.848, 2.478, 14.007], [8.976, 5.666, 12.683], [6.941, 9.618, 10.229], [8.237, 2.298, 19.329], [6.0, 2.964, 20.405], [7.544, 2.535, 20.82], [2.405, 6.229, 15.62], [6.223, 5.756, 12.858], [5.162, 8.236, 17.74], [2.769, 0.887, 17.611], [8.349, 0.687, 21.184]]}, "run_times": ["melt and quench of 2 cells with the learned potential PET-MAD, 64 runs (173 atoms): 3,516 to 6,441 s each on 4 vCPUs (AMD EPYC).", "r²SCAN relaxation, 128 runs (173 atoms): 107 to 1,546 s each on 16 vCPUs (AMD EPYC, Intel Xeon).", "HSE06 single point, 4 runs (173 atoms): 647 to 3,188 s each on 16 vCPUs (AMD EPYC, Intel Xeon)."]}